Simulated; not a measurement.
{"film": "porous organosilicate glass (SiCOH) with two methyl groups to three Si", "gas": "Ne", "method": "Plane-wave PAW DFT in VASP 6.6.1, at Γ, in fixed periodic cells with one neutral molecule or atom of the gas. The learned potential PET-MAD-S 1.6, with D3, proposed the sites and paths, and chose the optimiser's steps. Any structure here was then relaxed on r²SCAN+rVV10's own forces, with a cutoff of 400 eV and VASP's standard PAW datasets for most non-metals. Those settings also gave the vibrations, and leave multiple bonds such as N₂'s about 1% too long. Energies are single points at those structures, with more accurate datasets and a cutoff of 600 eV, in r²SCAN+rVV10, rev-vdW-DF2, PBE0-D3(BJ) and r²SCAN. The last lacks long-range dispersion, and any of them may prefer another site or path than the first's. Spin is assumed to be absent. Energies have no zero-point or thermal term, unless they say so.", "cells": "The film is modelled by 5 periodic cells, with no surface, which were chosen from 12 for a low energy and a wide gap. Each was built from chosen groups, with no dangling bond, by Wooten, Winer and Weaire's bond switching on our own rough springs, at a chosen 1.12 g/cm³ and around a pore about 1 nm wide, so its chemistry is assumed, and a deposited film has more defects. The learned potential PET-MAD-S 1.6 then relaxed each, with or without a brief anneal, and kept whichever of 50 or more local disturbances lowered it, and r²SCAN+rVV10 relaxed it to zero stress. This case tried 5 of them, with their atoms relaxed again in VASP.", "check_against_measurements": "This case has no verdict of its own. r²SCAN+rVV10's medians, with zero-point energy, were compared with measurements by marks that were set beforehand. Plain, melt-quenched amorphous SiO₂ passes, against silica glass. For He, Ne, H₂, O₂, Ar and N₂ the barriers to diffusion are off by 0.11 eV (14%) on average, and the permeabilities, at 200 to 1,000 °C, by a factor of 5. With Kr too, the permeabilities' activation energies are off by 0.16 eV (19%). Ar's barriers are too high, and O₂'s and N₂'s too low. SiO₂ of ordinary density that was built by bond switching is too open: its permeabilities are about 30 times too high, and their activation energies just miss their mark of 25%. A looser set of four barriers to diffusion, whose real films may differ from these cells, is off by 44%, and misses its mark of 35%. He's in amorphous ZrSiO₄ is within 1%, and water's is too low by under 10% in SiO₂ and by about a quarter in porous SiCOH, but H₂'s in hydrogenated carbon is six times too high. Against membranes that probably have pores or defects, with no mark, the activation energies of He and H₂ in SiC:H are six to eight times too high, and in the most methylated SiCOH, He's is about 20% too high and CO₂'s a third of the measured one. So a deposited film may pass a gas far more easily than these cells do.", "known_errors": "These are of the barrier to permeation in r²SCAN+rVV10, with percentages of the values' mean size. A case's cells scatter by 0.42 eV (37%) on average, as a standard deviation, so a median of five is itself rough. In cells of 22 films, nearly all of light elements, eight k-points or single points in a second code (our DFT code) each moved it by under 0.01 eV (under 1%) on average. Relaxing at the final settings moved it by 0.02 eV (1%), mostly through one cell that fell by a fifth. In the learned potential, eight copies of the cell with one molecule lowered it by 0.04 eV (3%) on average, and by up to 0.12 eV, in the 20 that converged. A harder search from another seed gave the same value, to 0.03 eV, in 24 of 28 cells, a lower one in two, a higher one in one, and no path in one. ", "film_alone": {"atoms_in_a_cell": {"Si": 27, "C": 18, "O": 45, "H": 54}, "density_g_per_cm3": 1.32, "median_gap_at_Γ_eV": {"r²SCAN+rVV10": 6.24, "rev-vdW-DF2": 5.26, "PBE0-D3(BJ)": 7.77, "r²SCAN": 6.38}}, "definitions": "A cell's path is the lowest that was found on which the gas can go on without end, in any one direction, through the periodic film. A window is a narrow place between two voids, and a top is a maximum of the energy along a path. The barrier to permeation is the highest top's energy minus the free gas's, and is negative where the whole path lies below that. The barrier to diffusion is that top's energy minus the cell's lowest site's, for a gas that has come to equilibrium among the sites. The gas has to stay whole, with no new covalent bond, though it may bind to a metal's ion, and H₂O, NH₃, HF and H₂ to any cation. Nothing here includes pinholes, cracks, grain boundaries, pores wider than a cell or transport after a reaction, any of which can carry far more in a real film. The potential searched the windows, dropping any hop in which the gas reacts, and it alone shows that a path joins up. DFT converged those of its tops that could be the highest, and their rivals, and then relaxed to both sides of the highest. A ring is a loop of the film's bonds at that top. The gas is followed in straight lines from the top to the minima on both sides, and may cross the smallest ring well before or after the top, which counts only if that ring is still whole. A larger ring is also named if one was found around the gas at the top. A top's lowest vibration is taken for the one along the path, and is left out. The gas's vibrations are harmonic, with the film held. One whose force constant is negative or under 0.05 eV/Å² is listed as soft, and is raised to that wherever it's used. The film's strain energy is that of its atoms as they stand, with the gas taken away, minus the relaxed film's. Two of the film's atoms count as bonded up to 0.33 Å beyond their covalent radii's sum, but not a metal to a metal, Si or Ge, nor two cations that only share an edge. A bond is listed as broken or made only if their distance also changes by more than 0.5 Å.", "cells_with_a_value": 5, "doubts": ["Some of these results are doubtful; see the notes after them."], "median_barrier_to_permeation_eV": {"r²SCAN+rVV10": -0.05, "rev-vdW-DF2": -0.04, "PBE0-D3(BJ)": -0.04, "r²SCAN": -0.02}, "methods_with_dispersion_agree_on_that": {"on_the_sign": true, "spread_eV": 0.01}, "median_barrier_to_diffusion_eV": {"r²SCAN+rVV10": 0.07, "rev-vdW-DF2": 0.03, "PBE0-D3(BJ)": 0.02, "r²SCAN": 0.03}, "r²SCAN+rVV10's_medians_with_the_gas's_zero-point_energy_eV": {"permeation": -0.04, "diffusion": 0.06}, "rough_permeability": {"about": "By transition-state theory at each cell's highest top alone: (kT/h) × (q_top/q_gas) × exp(−E/kT) × L²/(3V) ÷ RT. E is the barrier to permeation with no zero-point energy, L the path's repeat and V the cell's volume. q_top is the partition function of the gas's vibrations there, less the lowest, and q_gas the free ideal gas's in a unit volume, both from the bottoms of their wells. Every method takes r²SCAN+rVV10's vibrations. For a dilute gas, the flux through a film is this times the difference in pressure, divided by the thickness. It leaves out other paths and tops, tunnelling, the film's own motion and any change in the film on heating. It's therefore uncertain by a power of ten at best, and by many where the barrier is high, the film is cold or the cells differ. The barrier to diffusion is so low here that the gas would hardly hop, and this may be far too high.", "median_log10_of_mol_per_m_s_Pa": {"25 °C": {"r²SCAN+rVV10": -11.6, "rev-vdW-DF2": -11.6, "PBE0-D3(BJ)": -11.6, "r²SCAN": -12.0}, "200 °C": {"r²SCAN+rVV10": -11.7, "rev-vdW-DF2": -11.8, "PBE0-D3(BJ)": -11.8, "r²SCAN": -12.1}, "400 °C": {"r²SCAN+rVV10": -11.8, "rev-vdW-DF2": -11.8, "PBE0-D3(BJ)": -11.9, "r²SCAN": -12.1}}, "r²SCAN+rVV10's_in_each_cell": {"25 °C": [-11.6, -11.4, -11.7, -11.6, -11.1], "200 °C": [-11.8, -11.7, -11.9, -11.7, -11.5], "400 °C": [-11.9, -11.8, -11.9, -11.8, -11.7]}}, "by_cell": {"cell 1": {"search": "The potential tried 75 windows and relaxed 55 hops among 76 sites, in 8,169 force calls. The path repeats after 13.3 Å. DFT was run at 8 of its 8 tops, and at 8 of rival paths.", "highest_top": {"energy_above_the_free_gas_eV": {"r²SCAN+rVV10": -0.04, "rev-vdW-DF2": -0.04, "PBE0-D3(BJ)": -0.04, "r²SCAN": -0.01}, "r²SCAN+rVV10": {"it_is": "a converged saddle", "zero-point_energy_above_the_free_gas's_eV": 0.0, "gas's_wavenumbers_per_cm": ["soft", 30], "nearest_contacts_Å": "Ne···H 2.93, Ne···H 3.03, Ne···H 3.58, Ne···H 3.63, Ne···C 3.74, Ne···C 3.99", "gas's_Bader_charge": 0.0, "from_its_centre_to_the_untouched_film's_nearest_atom_Å": 2.93, "film's_largest_move_Å": "H 0.02", "film's_strain_energy_eV": 0.0, "film's_bonds_changed": "none", "film's_atoms_within_4_Å_of_that_centre": "H 1.05 2.69 0.48; H 0.87 -1.83 -2.25; H 0.30 -0.71 -3.50; H -2.78 1.99 1.21; C 0.46 -1.77 -3.26; C 1.71 3.54 0.68"}}, "barrier_to_diffusion_eV": {"r²SCAN+rVV10": 0.09, "rev-vdW-DF2": 0.04, "PBE0-D3(BJ)": 0.02, "r²SCAN": 0.04}}, "cell 2": {"search": "The potential tried 75 windows and relaxed 56 hops among 54 sites, in 8,152 force calls. The path repeats after 12.7 Å. DFT was run at 9 of its 10 tops, and at 7 of rival paths. It found a dip beside the highest, and so searched on beyond that.", "highest_top": {"energy_above_the_free_gas_eV": {"r²SCAN+rVV10": -0.06, "rev-vdW-DF2": -0.05, "PBE0-D3(BJ)": -0.05, "r²SCAN": -0.02}, "r²SCAN+rVV10": {"it_is": "the highest of a few structures that were relaxed across the path, as no saddle converged near the proposed one", "zero-point_energy_above_the_free_gas's_eV": 0.0, "gas's_wavenumbers_per_cm": ["soft", "soft"], "nearest_contacts_Å": "Ne···H 2.91, Ne···H 2.97, Ne···H 3.04, Ne···H 3.12, Ne···H 3.57, Ne···H 3.71", "gas's_Bader_charge": -0.01, "from_its_centre_to_the_untouched_film's_nearest_atom_Å": 2.89, "film's_largest_move_Å": "H 0.11", "film's_strain_energy_eV": 0.0, "film's_bonds_changed": "none", "film's_atoms_within_4_Å_of_that_centre": "H 0.68 -2.76 0.61; H 1.79 1.69 1.67; H 0.36 1.76 -2.46; H 2.50 -1.06 1.55; H 0.50 2.17 2.79; H 1.95 -3.11 -0.57; H -0.79 3.03 -2.02; C 1.21 -3.56 0.09; C 1.57 2.23 2.60; H -3.52 -0.03 1.44; C -0.22 2.60 -2.85"}}, "barrier_to_diffusion_eV": {"r²SCAN+rVV10": 0.05, "rev-vdW-DF2": 0.03, "PBE0-D3(BJ)": 0.02, "r²SCAN": 0.02}, "the_step_across_that_top_in_r²SCAN+rVV10": {"gas's_move_Å": 2.2, "film's_largest_move_Å": 0.1, "smallest_ring_found_that_the_gas_passes_through": "our search found none, but can miss a large one", "top_above_the_minima_on_its_two_sides,_at_the_relaxations'_settings_eV": [0.01, 0.0]}}, "cell 3": {"search": "The potential tried 77 windows and relaxed 67 hops among 62 sites, in 8,889 force calls. The path repeats after 13.1 Å. DFT was run at 12 of its 12 tops, and at 4 of rival paths.", "highest_top": {"energy_above_the_free_gas_eV": {"r²SCAN+rVV10": -0.05, "rev-vdW-DF2": -0.04, "PBE0-D3(BJ)": -0.04, "r²SCAN": -0.02}, "r²SCAN+rVV10": {"it_is": "the highest of a few structures that were relaxed across the path, as no saddle converged near the proposed one", "zero-point_energy_above_the_free_gas's_eV": 0.0, "gas's_wavenumbers_per_cm": ["soft", 30], "nearest_contacts_Å": "Ne···H 2.71, Ne···H 3.09, Ne···H 3.16, Ne···H 3.33, Ne···H 3.40, Ne···C 3.65", "gas's_Bader_charge": -0.01, "from_its_centre_to_the_untouched_film's_nearest_atom_Å": 2.69, "film's_largest_move_Å": "H 0.06", "film's_strain_energy_eV": 0.0, "film's_bonds_changed": "none", "film's_atoms_within_4_Å_of_that_centre": "H 0.92 0.35 -2.53; H 0.35 2.78 -1.31; H 1.76 -2.06 1.63; H 2.66 -1.99 0.10; H -1.02 3.23 -0.29; C 0.61 0.48 -3.57; H -0.49 0.51 -3.59; C -0.20 3.62 -0.89; C 2.63 -2.47 1.09; H -0.02 -1.64 3.54"}}, "barrier_to_diffusion_eV": {"r²SCAN+rVV10": 0.07, "rev-vdW-DF2": 0.05, "PBE0-D3(BJ)": 0.03, "r²SCAN": 0.03}, "the_step_across_that_top_in_r²SCAN+rVV10": {"gas's_move_Å": 0.8, "film's_largest_move_Å": 0.0, "top_above_the_minima_on_its_two_sides,_at_the_relaxations'_settings_eV": [0.0, 0.0]}}, "cell 4": {"search": "The potential tried 73 windows and relaxed 42 hops among 53 sites, in 7,498 force calls. The path repeats after 18.2 Å. DFT was run at 9 of its 9 tops, and at 6 of rival paths. It found a dip beside the highest, and so searched on beyond that.", "highest_top": {"energy_above_the_free_gas_eV": {"r²SCAN+rVV10": -0.04, "rev-vdW-DF2": -0.03, "PBE0-D3(BJ)": -0.03, "r²SCAN": -0.01}, "r²SCAN+rVV10": {"it_is": "the highest of a few structures that were relaxed across the path, as no saddle converged near the proposed one", "zero-point_energy_above_the_free_gas's_eV": 0.0, "gas's_wavenumbers_per_cm": ["soft", 40], "nearest_contacts_Å": "Ne···H 2.74, Ne···H 2.86, Ne···H 3.38, Ne···H 3.40, Ne···C 3.47, Ne···H 3.70", "gas's_Bader_charge": -0.01, "from_its_centre_to_the_untouched_film's_nearest_atom_Å": 2.72, "film's_largest_move_Å": "H 0.03", "film's_strain_energy_eV": 0.0, "film's_bonds_changed": "none", "film's_atoms_within_4_Å_of_that_centre": "H -1.04 -2.03 1.51; H 1.03 1.79 1.98; H 3.25 0.37 0.87; H -2.61 -2.08 0.68; C -1.85 -2.70 1.17; H -1.43 -3.38 0.43; C 1.08 2.12 3.02; H 0.58 1.38 3.64"}}, "barrier_to_diffusion_eV": {"r²SCAN+rVV10": 0.07, "rev-vdW-DF2": 0.03, "PBE0-D3(BJ)": 0.02, "r²SCAN": 0.04}, "the_step_across_that_top_in_r²SCAN+rVV10": {"gas's_move_Å": 1.1, "film's_largest_move_Å": 0.1, "top_above_the_minima_on_its_two_sides,_at_the_relaxations'_settings_eV": [0.0, 0.0]}}, "cell 5": {"search": "The potential tried 74 windows and relaxed 43 hops among 44 sites, in 6,393 force calls. The path repeats after 17.5 Å. DFT was run at 12 of its 12 tops, and at 4 of rival paths.", "highest_top": {"energy_above_the_free_gas_eV": {"r²SCAN+rVV10": -0.08, "rev-vdW-DF2": -0.06, "PBE0-D3(BJ)": -0.05, "r²SCAN": -0.03}, "r²SCAN+rVV10": {"zero-point_energy_above_the_free_gas's_eV": 0.01, "gas's_wavenumbers_per_cm": ["soft", 60], "nearest_contacts_Å": "Ne···O 2.94, Ne···O 3.19, Ne···O 3.41, Ne···Si 3.50, Ne···H 3.50, Ne···O 3.68", "gas's_Bader_charge": -0.01, "from_its_centre_to_the_untouched_film's_nearest_atom_Å": 2.89, "film's_largest_move_Å": "H 0.05", "film's_strain_energy_eV": 0.0, "film's_bonds_changed": "none", "film's_atoms_within_4_Å_of_that_centre": "O -2.90 0.43 -0.15; O -2.37 -2.12 -0.27; O -1.84 2.73 -0.88; Si -2.84 1.54 -1.32; H 2.49 1.60 1.86; O -2.31 0.92 -2.71; Si -3.55 -1.06 0.04; H 2.44 2.87 0.62; O -0.36 -3.80 -0.26"}}, "barrier_to_diffusion_eV": {"r²SCAN+rVV10": 0.03, "rev-vdW-DF2": 0.02, "PBE0-D3(BJ)": 0.02, "r²SCAN": 0.02}, "the_step_across_that_top_in_r²SCAN+rVV10": {"gas's_move_Å": 2.3, "film's_largest_move_Å": 0.0, "smallest_ring_found_that_the_gas_passes_through": "our search found none, but can miss a large one", "top_above_the_minima_on_its_two_sides,_at_the_relaxations'_settings_eV": [0.02, 0.0]}}}, "notes_on_the_results": {"doubts": ["The relaxations from the two sides of cell 1's highest top ended in about the same place, so DFT hasn't shown what it joins.", "The search in cell 1 stopped at its limit, so a lower path is more likely to have been missed there.", "The search in cell 2 stopped at its limit, so a lower path is more likely to have been missed there.", "The search in cell 3 stopped at its limit, so a lower path is more likely to have been missed there.", "The search in cell 5 stopped at its limit, so a lower path is more likely to have been missed there."]}, "run_times": ["r²SCAN+rVV10 relaxation and vibrations of the free gas, in VASP (1 atoms): 50 s on 16 vCPUs (AMD EPYC).", "single points in r²SCAN+rVV10, then rev-vdW-DF2, then r²SCAN, then PBE0-D3(BJ), in VASP, 16 runs (1 to 145 atoms): 209 to 2,367 s each on 16 vCPUs (AMD EPYC, Intel Xeon).", "r²SCAN+rVV10 relaxation of the film alone, in VASP, 5 runs (144 atoms): 348 to 709 s each on 16 vCPUs (AMD EPYC, Intel Xeon).", "the search for sites and paths with the learned potential PET-MAD-S 1.6, 5 runs (145 atoms): 832 to 2,174 s each on 16 vCPUs (AMD EPYC, Intel Xeon).", "r²SCAN+rVV10 relaxation of the gas at a site, in VASP, 20 runs (145 atoms): 225 to 794 s each on 16 vCPUs (AMD EPYC, Intel Xeon).", "r²SCAN+rVV10 search for the saddle at a top, in VASP, 81 runs (145 atoms): 379 to 3,834 s each on 16 vCPUs (AMD EPYC, Intel Xeon).", "r²SCAN+rVV10 relaxations from both sides of the highest top, in VASP, 6 runs (145 atoms): 790 to 2,402 s each on 16 vCPUs (AMD EPYC, Intel Xeon).", "single points in r²SCAN+rVV10, in VASP, 10 runs (144 atoms): 349 to 926 s each on 16 vCPUs (AMD EPYC, Intel Xeon).", "r²SCAN+rVV10 vibrations of the gas in the held film, in VASP, 10 runs (145 atoms): 475 to 862 s each on 16 vCPUs (AMD EPYC, Intel Xeon)."]}